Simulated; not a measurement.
{"formula": "Rb3BiSe3", "space_group": "P2_13", "property": "surface energy and band edges", "of": {"face": "(2 1 0)", "termination": "half a plane of Se, with Bi at 0.54 Å, Rb at 0.69 Å, Se at 0.80 Å, Rb at 0.88 Å, Rb at 1.80 Å, half a plane of Se at 1.97 Å and RbSe2 at 2.28 Å beneath it as cut"}, "method": {"name": "r²SCAN+rVV10 on a slab", "program": "dft"}, "notes": ["The cut isn't flat, but goes round some atoms.", "The cut breaks 12.3 Rb–Se (3.37 to 3.65 Å) bonds per nm², for the two new faces together.", "The slab is bare and stoichiometric. A learned potential (PET-OMat) chose its cut and starting positions, from which r²SCAN+rVV10 relaxed it, with its middle held.", "The values leave out spin–orbit coupling.", "The remaining notes are on the crystal's structure and ground state.", "Without spin–orbit coupling, the gap in r²SCAN+rVV10 of a compound of Pb, Bi or Po can be far wider than the real one, as it is in PbTe and Bi₂Te₃.", "With spin–orbit coupling a gap in r²SCAN+rVV10 is usually too narrow, so it needn't be nearer the real one than the gap without."], "caution": "Some of these results are doubtful; see the notes after them.", "structure": {"cell": {"a": 10.08}, "sites": [["Rb", "4a", 0.07, 0.07, 0.07], ["Rb", "4a", 0.3141, 0.3141, 0.3141], ["Rb", "4a", 0.8239, 0.8239, 0.8239], ["Bi", "4a", 0.5343, 0.5343, 0.5343], ["Se", "12b", 0.0015, 0.2177, 0.3893]], "relaxed_in": "r²SCAN+rVV10", "starting_structure": "a calculated one from the Materials Project", "slab": {"atoms": 140, "thickness_A": 22.5, "surface_cell": {"a": 10.08, "b": 22.54, "gamma": 90.0}}}, "values": {"surface_energy_J_per_m2": null, "ionisation_energy_eV": null, "electron_affinity_eV": null}, "ground_state": {"method": "r²SCAN+rVV10", "program": "dft", "energy_above_hull_meV_per_atom": 0, "magnetic_order": "none"}, "notes_on_the_results": {"notes": ["More than 3.5 Å below the face, neighbouring atoms move 0.5 Å against each other as the slab relaxes, so it may no longer be a piece of this crystal. So its figures are unreliable, and none is given as a value.", "The remaining notes are on the crystal's structure and ground state.", "The ground state's band edges weren't searched for again with spin–orbit coupling, so its gap with that may be too wide."], "on_the_method": {"known_error": "None applies, since it gives no value."}}, "run_times": {"this_property": ["The learned potential PET-OMat, first guess at the structure, which DFT may not use (28 atoms): 9 s on 4 vCPUs (AMD EPYC).", "The learned potential PET-OMat, screening and relaxations of candidate slabs, 3 runs (at most 128 atoms): from 71 s (1 face) to 7.0 min (8 faces) on 16 vCPUs, summing to 10 min.", "r²SCAN+rVV10 relaxation in a fixed cell, 8 runs (cell with vacuum): from 44 s (56 atoms, 4 k-points, 6 steps) to 6.8 min (140 atoms, 2 k-points, 6 steps) on 16 vCPUs, summing to 25 min.", "r²SCAN+rVV10 single point, 11 runs (cell with vacuum): from 20 s (56 atoms, 4 k-points) to 1.9 min (84 atoms, 4 k-points) on 16 vCPUs, summing to 11 min.", "r²SCAN+rVV10 single point, 3 runs (28 atoms): from 41 s to 77 s (both of those: 12 k-points) on 4 vCPUs (Intel Xeon), summing to 2.7 min.", "r²SCAN+rVV10 single point with band energies, 5 runs: from 8 s (28 atoms, 3×3×3 k-mesh, bands at 1 k-point) to 5.9 min (140 atoms, 2 k-points, bands at 9 k-points, cell with vacuum) on 16 vCPUs (AMD EPYC), summing to 16 min.", "r²SCAN+rVV10 single point with band energies (28 atoms, 2×2×2 k-mesh, bands at 1 k-point): 37 s on 4 vCPUs (Intel Xeon).", "HSE06 single point with band energies (28 atoms, 2×2×2 k-mesh, bands at 3 k-points): 43 s on 32 vCPUs (AMD EPYC).", "HSE06 single point, 3 runs (cell with vacuum): from 2.0 min (56 atoms, 4 k-points) to 4.1 min (84 atoms, 2 k-points) on 16 vCPUs, summing to 9.7 min.", "Together these used 20 vCPU-hours.", "These runs were for 4 cuts of its faces together."]}}